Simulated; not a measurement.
{"formula": "C14H14MnN10", "space_group": "P2_1/c", "property": "band gap and magnetic moments under pressure", "method": {"name": "r²SCAN+rVV10, from cells of slightly less and more volume with the shape and atoms relaxed, at 0 K", "program": "dft", "known_error": "In our tests of r²SCAN on nine mostly stiff crystals without moments, the gap's dE/d ln V was on average 1.0 eV from the measured one and its dE/dP 7 meV per GPa, though a soft crystal's error per GPa can be many times that, and those tests say nothing of a magnet's slopes."}, "notes": ["The remaining notes are on the crystal's structure and ground state.", "r²SCAN makes azides too stable beside N₂. So an azide can seem stable though the real one would release energy by giving off N₂.", "Without a U, the gap in r²SCAN+rVV10 of a compound with moments on an open d shell can be several times too narrow.", "r²SCAN+rVV10 can choose the wrong magnetic order, or give one to a crystal that really has none."], "caution": "The crystal's structure or ground state is in some doubt; see the notes after the results.", "structure": {"cell": {"a": 12.045, "b": 8.466, "c": 7.835, "beta": 101.79}, "sites": [["Mn", "2a", 0, 0, 0], ["C", "4e", 0.1325, 0.1781, 0.5375], ["C", "4e", 0.2095, 0.0654, 0.6166], ["C", "4e", 0.2443, 0.1198, 0.1709], ["C", "4e", 0.3079, 0.1135, 0.7317], ["C", "4e", 0.3254, 0.2235, 0.2552], ["C", "4e", 0.3732, 0.6733, 0.2802], ["C", "4e", 0.388, 0.5026, 0.328], ["N", "4e", 0.0502, 0.5949, 0.758], ["N", "4e", 0.0806, 0.7126, 0.8313], ["N", "4e", 0.1115, 0.6722, 0.4112], ["N", "4e", 0.1475, 0.167, 0.0656], ["N", "4e", 0.4645, 0.055, 0.9534], ["H", "4e", 0.0555, 0.1421, 0.4486], ["H", "4e", 0.1905, 0.5583, 0.0916], ["H", "4e", 0.2548, -0.0069, 0.1875], ["H", "4e", 0.2943, 0.7158, 0.3134], ["H", "4e", 0.3649, 0.6901, 0.1399], ["H", "4e", 0.4015, 0.1803, 0.3406], ["H", "4e", 0.4442, 0.7423, 0.3498]], "relaxed_in": "r²SCAN+rVV10", "starting_structure": "a measured one from the Crystallography Open Database"}, "values": {"gap_slope_with_pressure_meV_per_GPa": null, "gap_slope_with_log_volume_eV": null, "least_direct_gap_slope_with_log_volume_eV": 1.72, "log_moment_slope_with_log_volume": -0.04, "hydrostatic_bulk_modulus_GPa": 14.8}, "ground_state": {"method": "r²SCAN+rVV10", "program": "dft", "energy_above_hull_meV_per_atom": 280, "band_gap_eV": 0.76, "magnetic_order": "antiferromagnetic"}, "notes_on_the_results": {"notes": ["With 2% less and more volume (steps of 0.02 in ln V), and the shape and atoms relaxed, in the same magnetic order, the pressure changes by +0.32 and −0.27 GPa, which is a bulk modulus of 14.8 GPa. Each 1% of volume changes a by 0.52%, b by 0.37% and c by 0.27%, and the angles too.", "The r²SCAN+rVV10 gap changes by −45 meV when squeezed and by +36 meV when stretched. Those make no single slope, as the top of the valence bands moves to another k-point when squeezed. The squeezed side alone gives a dE/d ln V of 2.27 eV and the stretched side 1.81, and neither counts as a result.", "The least direct gap changes by −36 meV when squeezed and by +32 meV when stretched, so its dE/d ln V is 1.72 eV and its dE/dP is −115.7 meV per GPa.", "The integral of the spin density's size, which is 0.13 μB per atom, changes by +0.08% when squeezed and by −0.08% when stretched, so d ln m/d ln V is −0.04.", "The remaining notes are on the crystal's structure and ground state.", "Its volume ends 8% smaller than in the measured structure from which it began."]}, "run_times": {"this_property": ["r²SCAN+rVV10 relaxation in a fixed cell, 9 runs (78 atoms, 60 k-points, spin-polarised): from 83 s (4 steps) to 3.9 min (10 steps) on 16 vCPUs (AMD EPYC), summing to 23 min.", "r²SCAN+rVV10 single point with band energies, 3 runs (78 atoms, 60 k-points, spin-polarised): from 50 s (bands at 28 k-points) to 65 s (bands at 26 k-points) on 16 vCPUs (AMD EPYC), summing to 2.9 min.", "Together these used 7.0 vCPU-hours."]}}